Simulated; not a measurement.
{"formula": "C6H6O3", "space_group": "P-1", "property": "orbital make-up of the electronic states", "method": {"name": "r²SCAN+rVV10, with Löwdin's projections of the states", "program": "our DFT code", "known_error": "In our tests on 61 crystals, our DFT code and VASP agreed within 0.05 eV on a centre and 1 point on a share nine times in ten, but another choice of orbitals often changes a share by 10 to 60% of itself, and typically moves a centre by 0.1 eV, or by 0.3 for an early metal's d and 0.7 for a metal's p."}, "notes": ["Our DFT code projects the states on free atoms' orbitals, made orthogonal by Löwdin's method, and our own script averages over energy, so counts and shares are approximate.", "A shell's centre is the mean energy of the middle 80% of its filled states, over all its element's atoms, and its marks are the means around their 10% and 90% points. Its count includes its share of the bonds, so a formally empty shell has one too.", "What a shell has below the lowest energy that is counted, as in the 2s bands of N, O and F, is left out, so its count can be short.", "Energies are from the valence-band top, and states are counted down to −12 eV. A shell may have gaps between its marks, so its centre is a mean and needn't be a level. Weight in a distant band can pull a mark far out, and the centre too.", "The shares of the highest filled and the lowest empty state are means over any states that are degenerate with them. Those within 0.3 eV can differ, since a flatter band nearby can outweigh that state.", "The rest of the states lies in shells that aren't named, such as most elements' outer s, or in no orbital, as between the atoms.", "The remaining notes are on the crystal's structure and ground state.", "In a crystal of molecules, the gap in r²SCAN+rVV10 was typically 35 to 45% narrower than by G₀W₀ in our tests."], "structure": {"cell": {"a": 5.402, "b": 6.818, "c": 7.575, "alpha": 104.24, "beta": 100.33, "gamma": 98.37}, "sites": [["C", "2i", 0.072, 0.2839, -0.0005], ["C", "2i", 0.1175, 0.7914, 0.704], ["C", "2i", 0.1218, 0.3258, 0.3323], ["C", "2i", 0.1677, 0.8255, 0.0229], ["C", "2i", 0.2311, 0.3753, 0.1863], ["C", "2i", 0.2497, 0.8547, 0.5661], ["H", "2i", 0.1274, 0.7942, 0.4264], ["H", "2i", 0.2318, 0.3848, 0.4757], ["H", "2i", 0.3025, 0.8937, 0.1557], ["H", "2i", 0.2973, 1.0234, 0.6021], ["H", "2i", 0.325, 0.3999, 0.8788], ["H", "2i", 0.4279, 0.7962, 0.5681], ["O", "2i", 0.1568, 0.3049, 0.8485], ["O", "2i", 0.2618, 0.8636, 0.879], ["O", "2i", 0.4477, 0.4872, 0.2141]], "relaxed_in": "r²SCAN+rVV10", "starting_structure": "a measured one from the Crystallography Open Database"}, "values": {"filled_shells": {"C 2p": {"electrons_per_atom": 2.5, "centre_eV": -5.49, "lower_mark_eV": -9.4, "upper_mark_eV": -1.3}, "H 1s": {"electrons_per_atom": 0.6, "centre_eV": -5.98, "lower_mark_eV": -9.3, "upper_mark_eV": -3.7}, "O 2p": {"electrons_per_atom": 4.3, "centre_eV": -4.67, "lower_mark_eV": -8.7, "upper_mark_eV": -1.0}}, "shares_within_0.3_eV_of_the_valence_band_top_percent": {"O 2p": 53, "C 2p": 45, "the rest": 2}, "shares_within_0.3_eV_of_the_conduction_band_bottom_percent": {"C 2p": 65, "O 2p": 28, "H 1s": 3, "the rest": 4}, "shares_of_the_highest_filled_state_percent": {"O 2p": 55, "C 2p": 44, "the rest": 1}, "shares_of_the_lowest_empty_state_percent": {"C 2p": 67, "O 2p": 25, "H 1s": 4, "the rest": 5}}, "ground_state": {"method": "r²SCAN+rVV10", "program": "our DFT code", "energy_above_hull_meV_per_atom": 260, "magnetic_order": "none"}, "notes_on_the_results": {"notes": ["The remaining notes are on the crystal's structure and ground state.", "Its volume ends 9% smaller and its cell's b ends 7% shorter than in the measured structure from which it began. The calculation leaves out thermal and zero-point expansion.", "Another structure of this formula, in space group P2_12_12_1, made of separate C₆H₆O₃ molecules whose atoms are bonded differently, lies 56 meV per atom below the crystal."]}, "run_times": {"this_property": ["Our DFT code, r²SCAN+rVV10 single point with density of states (30 atoms, 80 k-points, 792-point k-mesh for the density of states): 91 s on 16 vCPUs (Intel Xeon)."]}}